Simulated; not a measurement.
{"formula": "GdCoSi2", "space_group": "Cmcm", "property": "magnetic moments under pressure", "method": {"name": "r²SCAN, from cells of slightly less and more volume with the shape and atoms relaxed, at 0 K", "program": "dft", "known_error": "In our tests of r²SCAN on three strongly magnetic metals, the net moment's fall with pressure was within 12% of the measured one in two of them, but three times too small in YFe₂, and in 29 crystals whose d ln m/d ln V was 1 or more, another meta-GGA found no magnetic order in half, and typically differed by a factor of two in the rest."}, "notes": ["The remaining notes are on the crystal's structure and ground state.", "r²SCAN can choose the wrong magnetic order in a metal."], "structure": {"cell": {"a": 4.052, "b": 16.2, "c": 3.983}, "sites": [["Gd", "4c", 0, 0.1082, 0.25], ["Co", "4c", 0, 0.3201, 0.25], ["Si", "4c", 0, 0.457, 0.25], ["Si", "4c", 0, 0.75, 0.25]], "relaxed_in": "r²SCAN", "starting_structure": "a calculated one from the Open Quantum Materials Database"}, "values": {"log_moment_slope_with_log_volume": 0.26, "hydrostatic_bulk_modulus_GPa": 128}, "ground_state": {"method": "r²SCAN", "program": "dft", "energy_above_hull_meV_per_atom": 0, "magnetic_order": "antiferromagnetic"}, "notes_on_the_results": {"notes": ["With 2% less and more volume (steps of 0.02 in ln V), and the shape and atoms relaxed, in the same magnetic order, the pressure changes by +2.67 and −2.44 GPa, which is a bulk modulus of 128 GPa. Each 1% of volume changes a by 0.43%, b by 0.26% and c by 0.31%.", "The integral of the spin density's size, which is 1.88 μB per atom, changes by −0.46% when squeezed and by +0.58% when stretched, so d ln m/d ln V is 0.26."]}, "run_times": {"this_property": ["r²SCAN relaxation in a fixed cell, 9 runs (16 atoms, 405 k-points, spin-polarised): from 67 s (1 step) to 2.2 min (4 steps) on 16 vCPUs (AMD EPYC), summing to 16 min."]}}